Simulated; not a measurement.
{"material": "amorphous Al₅₅Zr₂₈Hf₁₇ oxynitride with 37% N", "family": "amorphous high-κ oxides", "design": {"base": "Al", "second": "Zr", "second_percent": 28, "third": "Hf", "third_percent": 17, "fourth": null, "fourth_percent": 0, "nitrogen": 37}, "nominal_atomic_percent": {"Al": 22.4, "Hf": 6.92, "N": 21.93, "O": 37.35, "Zr": 11.4}, "method": "One cell of this glass, which learned potentials quenched from the melt and DFT then relaxed. One cell's values scatter about the glass's. Springs kept the hot anions from pairing. So fast a quench leaves more disorder than a real glass has, and the composition may really crystallise or unmix. VASP then calculated the cells in r²SCAN+rVV10 at one k-point, without spin. A cell counts as relaxed if no force is over 0.15 eV/Å. A learned potential proposes how the ions follow a strain or a field, and directions in which it slides are pinned. That can leave one cell's modulus a fifth too high. The moduli are Voigt's averages, an upper bound. Neighbours are counted within 1.32 times the cation's usual distance to its three nearest anions, and their means are over the cations. The mean bond length averages each kind of bond's median. The formation energy is from the elements' crystals and molecules, whose runs had their own cutoff and k-meshes, with no correction. The electrons' responses are plain r²SCAN's. The spectrum is of independent electrons on a finer mesh, with the empty bands raised by HSE06's shift. Tauc's line is fitted where α is 30,000 to 200,000 per cm, and no gap is given where it ends well below the cells' lowest transitions. The index is at 633 nm, from ε∞ in a finite field, with that spectrum's dispersion.", "check_against_measurements": {"summary": "Against measurements on dense films and bulk glasses of oxides and oxynitrides, this method's mean error, and its root-mean-square error in a change, were: density 1% low and 5% (45 cases); Young's modulus 18% low and 21% (29 cases); index 1% high and 3% (34 cases); dielectric constant κ 3% low and 37% (76 cases); Tauc gap 13% low and 23% (31 cases, and 1 with no value). Over amorphous materials of all sorts, they were 1% high and 2% for 50 bond lengths, and 1% high and 13% for 53 coordination numbers. No formation energy or thermal conductivity was compared.", "properties": {"density": {"bar": "met", "least_change_taken_as_resolved": "12%"}, "Young's modulus": {"bar": "missed, with an error in a change of 21% (23% among films), against a bar of 11% and 64% for predicting no change", "least_change_taken_as_resolved": "26%"}, "refractive index": {"bar": "missed, with an error in a change of 4.1% among films, against a bar of 3.5% and 19% for predicting no change", "least_change_taken_as_resolved": "7%"}, "dielectric constant κ": {"bar": "missed, with an error in a change of 37% (45% among films), against a bar of 15% and 90% for predicting no change", "least_change_taken_as_resolved": "57%"}, "Tauc gap": {"bar": "missed, with an error in a change of 23%, against a bar of 9% and 39% for predicting no change", "least_change_taken_as_resolved": "26%"}, "mean bond length": {"bar": "missed, with an error in a change of 2.7% among films, against a bar of 2% and 22% for predicting no change", "least_change_taken_as_resolved": "4%"}, "mean coordination number": {"bar": "missed, with an error in a change of 13% (15% among films), against a bar of 10% and 69% for predicting no change", "least_change_taken_as_resolved": "17%"}}}, "atoms_in_the_cell": {"Al": 22, "Hf": 7, "N": 22, "O": 36, "Zr": 11}, "density_g_per_cm3": 5.241, "youngs_modulus_gpa": 172.747, "mean_coordination": 4.85, "mean_bond_length_angstrom": 1.992, "formation_energy_ev_per_atom": -2.646, "bulk_modulus_gpa": 162.512, "shear_modulus_gpa": 65.294, "failures": [], "structure_from_the_learned_potential": {"cubic_cell_side_angstrom": 10.58, "positions_angstrom": {"Al": [[5.405, 7.019, 4.232], [3.692, 0.165, 8.191], [7.666, 5.257, 2.387], [1.129, 1.639, 7.684], [7.469, 5.14, 9.686], [7.331, 3.657, 4.998], [8.035, 9.383, 9.106], [8.104, 2.16, 10.436], [7.202, 0.242, 1.073], [2.773, 3.949, 9.161], [10.071, 10.236, 1.806], [8.964, 2.463, 2.784], [1.382, 7.827, 2.493], [0.994, 2.017, 3.647], [0.343, 4.727, 2.563], [1.95, 6.482, 7.612], [4.503, 1.112, 0.491], [1.372, 9.869, 4.609], [0.548, 7.086, 5.078], [3.133, 3.204, 1.781], [6.092, 2.482, 2.631], [0.639, 9.602, 8.998]], "Hf": [[4.438, 10.003, 3.24], [8.816, 8.606, 3.731], [2.681, 5.025, 4.277], [7.924, 6.582, 6.707], [2.964, 8.62, 0.373], [9.326, 1.063, 6.018], [4.96, 5.031, 6.94]], "N": [[4.558, 7.386, 0.018], [3.68, 4.788, 2.637], [7.359, 8.542, 7.468], [1.513, 2.609, 9.172], [5.564, 8.84, 4.543], [7.58, 1.962, 1.674], [8.738, 2.502, 4.664], [0.182, 9.135, 3.216], [10.428, 1.428, 2.345], [2.999, 8.806, 2.39], [1.264, 7.519, 0.68], [0.969, 6.268, 3.412], [7.584, 0.504, 9.823], [8.251, 9.565, 1.895], [5.43, 10.219, 1.297], [6.555, 5.884, 8.254], [3.787, 6.672, 7.479], [1.395, 5.292, 8.921], [3.152, 10.431, 4.762], [10.324, 2.753, 7.058], [1.559, 8.429, 5.697], [4.654, 9.311, 7.492]], "O": [[6.203, 6.235, 5.585], [5.578, 6.735, 2.537], [8.035, 6.979, 2.679], [8.332, 10.058, 5.055], [3.746, 6.675, 4.725], [6.789, 5.289, 0.775], [6.386, 3.473, 6.46], [9.394, 7.418, 5.339], [9.442, 5.4, 7.469], [2.729, 2.369, 3.529], [5.356, 1.416, 3.866], [0.72, 3.759, 4.127], [5.197, 1.064, 6.652], [1.185, 5.711, 6.082], [1.295, 3.627, 1.547], [0.611, 0.876, 4.981], [3.437, 4.217, 0.148], [2.72, 1.232, 7.098], [7.641, 0.986, 7.122], [0.126, 0.184, 7.759], [9.202, 5.448, 10.039], [6.648, 4.039, 3.371], [4.703, 1.15, 9.316], [3.677, 3.905, 5.662], [7.344, 3.372, 9.369], [9.736, 2.706, 10.363], [2.84, 1.43, 1.02], [4.364, 3.686, 8.299], [9.201, 4.305, 2.391], [2.496, 10.004, 9.37], [0.318, 10.399, 0.208], [8.339, 5.079, 5.202], [7.073, 8.179, 10.066], [9.645, 8.681, 9.329], [4.922, 2.622, 1.372], [1.21, 7.919, 8.386]], "Zr": [[6.185, 2.109, 8.113], [0.922, 1.782, 0.418], [3.801, 1.755, 5.295], [10.356, 3.963, 8.853], [5.426, 7.685, 8.621], [6.548, 8.152, 1.36], [4.656, 5.524, 1.029], [10.075, 4.267, 5.752], [3.56, 8.427, 5.915], [6.47, 9.931, 6.255], [0.095, 6.9, 9.788]]}}, "structure_relaxed_by_dft": {"cubic_cell_side_angstrom": 10.573, "positions_angstrom": {"Al": [[5.399, 7.011, 4.228], [3.698, 0.181, 8.171], [7.67, 5.247, 2.389], [1.125, 1.633, 7.665], [7.453, 5.137, 9.686], [7.323, 3.662, 4.992], [8.037, 9.376, 9.093], [8.102, 2.151, 10.425], [7.209, 0.234, 1.068], [2.772, 3.943, 9.153], [10.068, 10.218, 1.808], [8.967, 2.459, 2.785], [1.389, 7.818, 2.499], [1.006, 2.007, 3.645], [0.35, 4.726, 2.556], [1.944, 6.472, 7.615], [4.513, 1.114, 0.491], [1.371, 9.867, 4.619], [0.549, 7.082, 5.089], [3.135, 3.204, 1.78], [6.095, 2.475, 2.634], [0.634, 9.597, 8.986]], "Hf": [[4.435, 9.989, 3.227], [8.823, 8.594, 3.735], [2.669, 5.001, 4.276], [7.912, 6.572, 6.712], [2.939, 8.621, 0.355], [9.314, 1.062, 6.023], [4.945, 5.039, 6.919]], "N": [[4.554, 7.411, 0.009], [3.671, 4.801, 2.629], [7.35, 8.549, 7.462], [1.512, 2.604, 9.154], [5.546, 8.831, 4.546], [7.583, 1.957, 1.673], [8.738, 2.515, 4.667], [0.19, 9.127, 3.22], [10.425, 1.414, 2.345], [3.003, 8.793, 2.37], [1.261, 7.504, 0.689], [0.958, 6.262, 3.421], [7.603, 0.494, 9.823], [8.248, 9.537, 1.895], [5.437, 10.215, 1.289], [6.538, 5.875, 8.25], [3.776, 6.671, 7.465], [1.389, 5.281, 8.924], [3.143, 10.434, 4.735], [10.331, 2.761, 7.032], [1.567, 8.423, 5.701], [4.647, 9.303, 7.483]], "O": [[6.186, 6.245, 5.594], [5.552, 6.759, 2.53], [8.022, 6.966, 2.698], [8.328, 10.056, 5.043], [3.744, 6.645, 4.727], [6.79, 5.306, 0.783], [6.372, 3.472, 6.444], [9.392, 7.42, 5.347], [9.423, 5.386, 7.463], [2.736, 2.382, 3.52], [5.375, 1.411, 3.878], [0.724, 3.749, 4.115], [5.173, 1.055, 6.674], [1.175, 5.702, 6.088], [1.295, 3.616, 1.54], [0.599, 0.875, 4.979], [3.44, 4.206, 0.147], [2.71, 1.226, 7.078], [7.629, 1.004, 7.113], [0.11, 0.186, 7.745], [9.186, 5.452, 10.028], [6.648, 4.037, 3.362], [4.701, 1.154, 9.312], [3.656, 3.89, 5.669], [7.34, 3.371, 9.366], [9.732, 2.695, 10.346], [2.847, 1.418, 1.023], [4.368, 3.685, 8.29], [9.202, 4.299, 2.383], [2.489, 10.015, 9.346], [0.327, 10.381, 0.213], [8.316, 5.09, 5.196], [7.078, 8.168, 10.056], [9.643, 8.669, 9.323], [4.921, 2.62, 1.385], [1.225, 7.914, 8.401]], "Zr": [[6.156, 2.143, 8.102], [0.932, 1.78, 0.417], [3.804, 1.754, 5.288], [10.341, 3.952, 8.841], [5.427, 7.686, 8.629], [6.557, 8.146, 1.361], [4.643, 5.532, 1.027], [10.063, 4.271, 5.734], [3.56, 8.392, 5.926], [6.465, 9.941, 6.249], [0.091, 6.887, 9.787]]}}, "run_times": ["melt and quench on the learned potential PET-MAD-S 1.6 (with VASP's single points, to correct its pressure), 6 runs (98 to 103 atoms): 5,590 to 6,085 s each on 4 vCPUs (AMD EPYC).", "r²SCAN+rVV10 relaxation in VASP, 6 runs (98 to 103 atoms): 225 to 443 s each on 16 vCPUs (AMD EPYC, Intel Xeon).", "r²SCAN response to a field in VASP, 4 runs (98 to 103 atoms): 1,188 to 1,654 s each on 16 vCPUs (AMD EPYC).", "r²SCAN+rVV10 force constants in VASP, 4 runs (98 to 103 atoms): 454 to 586 s each on 16 vCPUs (AMD EPYC, Intel Xeon).", "r²SCAN+rVV10 elastic constants in VASP, 6 runs (98 to 103 atoms): 639 to 1,092 s each on 16 vCPUs (AMD EPYC, Intel Xeon).", "HSE06 levels in VASP, 4 runs (98 to 103 atoms): 170 to 267 s each on 16 vCPUs (AMD EPYC, Intel Xeon).", "r²SCAN optical spectrum in VASP, 4 runs (98 to 103 atoms): 413 to 584 s each on 16 vCPUs (AMD EPYC, Intel Xeon)."]}